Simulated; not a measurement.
{"formula": "Ti5Ta5Ge6", "space_group": "Amm2", "property": "electric field gradients and quadrupole couplings", "method": {"name": "r²SCAN", "program": "dft", "known_error": "In our tests on 74 crystals, 83 quadrupole couplings of various elements lay typically 10% from the measured ones, and within 25% four times in five, though small ones can be far off."}, "notes": ["The gradients are for atoms at rest. Vzz is the tensor's principal value of largest size. A coupling is the size of eQVzz/h, for the isotope's tabulated quadrupole moment Q (Stone, IAEA, INDC(NDS)-0833, 2021). A site's number counts its element's sites in the structure's order.", "Spin–orbit coupling is left out, which can move the gradients at and beside Ta. In our tests it moved some heavy elements' by next to nothing, and Bi's in Bi₂Se₃ by over half."], "caution": "Some of these results are doubtful; see the notes after them.", "values": {"sites": {"Ti1": {"Vzz_1e21_V_per_m2": -2.39, "asymmetry": 0.84, "Vzz_axis": "along b (towards a neighbouring Ge)", "isotope": "49Ti", "quadrupole_coupling_size_MHz": 14.3, "highest_NQR_line_MHz": 2.82}, "Ti2": {"Vzz_1e21_V_per_m2": -2.07, "asymmetry": 0.8, "Vzz_axis": "at 17° to its shortest bond (to Ti)", "isotope": "49Ti", "quadrupole_coupling_size_MHz": 12.4, "highest_NQR_line_MHz": 2.47}, "Ta1": {"Vzz_1e21_V_per_m2": -9.82, "asymmetry": 0.86, "isotope": "181Ta", "quadrupole_coupling_size_MHz": 753, "highest_NQR_line_MHz": 149}, "Ta2": {"Vzz_1e21_V_per_m2": -6.3, "asymmetry": 0.94, "isotope": "181Ta", "quadrupole_coupling_size_MHz": 483, "highest_NQR_line_MHz": 93.5}, "Ta3": {"Vzz_1e21_V_per_m2": -10.5, "asymmetry": 0.11, "isotope": "181Ta", "quadrupole_coupling_size_MHz": 802, "highest_NQR_line_MHz": 172}, "Ge1": {"Vzz_1e21_V_per_m2": 12.0, "asymmetry": 1.0, "isotope": "73Ge", "quadrupole_coupling_size_MHz": 56.8, "highest_NQR_line_MHz": 8.65}, "Ge2": {"Vzz_1e21_V_per_m2": -11.8, "asymmetry": 0.72, "isotope": "73Ge", "quadrupole_coupling_size_MHz": 55.9, "highest_NQR_line_MHz": 8.91}, "Ge3": {"Vzz_1e21_V_per_m2": 7.97, "asymmetry": 0.76, "isotope": "73Ge", "quadrupole_coupling_size_MHz": 37.8, "highest_NQR_line_MHz": 5.98}, "Ge4": {"Vzz_1e21_V_per_m2": -7.76, "asymmetry": 0.93, "isotope": "73Ge", "quadrupole_coupling_size_MHz": 36.8, "highest_NQR_line_MHz": 5.67}}}, "structure": {"cell": {"a": 5.142, "b": 13.395, "c": 7.463}, "sites": [["Ti", "2a", 0, 0, 0], ["Ti", "8f", 0.2487, 0.1659, 0.282], ["Ta", "2b", 0.5, 0, 0.5825], ["Ta", "4d", 0, 0.1265, 0.6497], ["Ta", "4e", 0.5, 0.1206, 0.9007], ["Ge", "2a", 0, 0, 0.3774], ["Ge", "2b", 0.5, 0, 0.183], ["Ge", "4d", 0, 0.1951, 0.978], ["Ge", "4e", 0.5, 0.2013, 0.58]], "relaxed_in": "r²SCAN", "starting_structure": "a calculated one from the Alexandria database"}, "ground_state": {"method": "r²SCAN", "program": "dft", "energy_above_hull_meV_per_atom": 16, "magnetic_order": "none"}, "notes_on_the_results": {"notes": ["At Ta1, Ta2, Ta3, Ge1, Ge2, Ge3 and Ge4, a coarser mesh of k-points may change the gradient by up to a quarter, or by 0.04 × 10²¹ V/m² where it is small.", "Where the asymmetry is near 1, Vzz's sign and axis say little."]}, "run_times": {"this_property": ["r²SCAN single point with electric field gradients, 2 runs (16 atoms): 18 s (800 k-points) and 25 s (360 k-points) on 16 vCPUs."]}}